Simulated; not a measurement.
{"formula": "Cu11Ga9", "space_group": "C2/m", "property": "relaxed structure and formation energy", "method": {"name": "r²SCAN", "program": "dft", "known_error": "On alloys and other crystals with few anions or none in our tests, it missed measured formation enthalpies by 0.05 eV per atom and volumes by 1.5% on average. Its competing phases and elements may have used any of our builds. Put on one zero, their energies agreed within 0.13 meV per atom in nine of ten, but about one magnetic run in fifty ended in another state."}, "notes": ["A learned potential took the relaxation's first steps, and DFT finished it. No distortion of lower symmetry was looked for, except any that an order of spins or orbitals brings, so the crystal may be unstable against one.", "The hull is built from a list of measured and predicted phases of these elements, in the same method. Most of those were relaxed by a learned potential and then loosely by DFT, which in a few left the potential's cell as it was.", "In our tests the cohesive energies of 22 transition metals missed by 0.4 eV per atom on average, and a compound carries its elements' errors in proportion.", "The states at the Fermi level are averaged over about 0.1 eV.", "A label such as Cu1 counts that element's sites, in the structure's order.", "The formation energy is relative to fcc Cu and α-Ga."], "values": {"formation_energy_eV_per_atom": -0.113, "energy_above_hull_meV_per_atom": 5, "cohesive_energy_eV_per_atom": 3.53, "band_gap_eV": 0.0, "states_at_fermi_level_per_eV_per_atom": 0.23, "unenhanced_sommerfeld_coefficient_mJ_per_K2_per_mol_of_atoms": 0.55, "density_g_per_cm3": 8.05, "volume_Å3_per_atom": 13.68, "magnetic_order": "none", "dimensions_of_bonding": 3, "is_polar": false, "nearest_neighbours_Å": {"Cu–Ga": 2.41, "Cu–Cu": 2.42}, "neighbours": {"Cu1": "6 Cu (2 at 2.42 and 4 at 2.54 Å) and 6 Ga (2 at 2.73 and 4 at 2.83 Å)", "Cu2 and Cu5": "7 Ga at 2.41 to 2.75 Å and 4 Cu at 2.50 to 2.63 Å", "Cu3": "5 Cu at 2.42 to 2.63 Å and 6 Ga at 2.44 to 2.67 Å", "Cu4": "6 Ga at 2.48 to 2.62 Å and 4 Cu at 2.50 to 2.56 Å", "Cu6": "5 Ga at 2.42 to 2.67 Å and 6 Cu at 2.54 to 2.62 Å", "Ga1": "6 Cu (2 at 2.41 and 4 at 2.56 Å) and 6 Ga (4 at 2.88 and 2 at 2.90 Å)", "Ga2": "9 Cu at 2.46 to 2.73 Å and 1 Ga at 2.89 Å", "Ga3": "6 Cu at 2.44 to 2.66 Å and 4 Ga (2 at 2.80 and 2 at 2.88 Å)", "Ga4": "8 Cu at 2.42 to 2.83 Å and 3 Ga (2 at 2.91 and 1 at 3.09 Å)", "Ga5": "8 Cu at 2.48 to 2.75 Å and 3 Ga (1 at 2.89, 1 at 2.90 and 1 at 3.09 Å)"}, "lowest_mixture_of_other_formulas": [{"formula": "Cu10Ga7", "space_group": "C2/m", "share_of_atoms": 0.567, "formation_energy_eV_per_atom": -0.121, "structure_is_by_analogy": true}, {"formula": "CuGa", "space_group": "C2/m", "share_of_atoms": 0.433, "formation_energy_eV_per_atom": -0.116, "structure_is_from": "our own calculations"}], "energy_above_that_mixture_meV_per_atom": 5}, "structure": {"cell": {"a": 11.936, "b": 4.055, "c": 12.041, "beta": 110.17}, "sites": [["Cu", "2a", 0, 0, 0], ["Cu", "4i", 0.027, 0, 0.6362], ["Cu", "4i", 0.1146, 0, 0.869], ["Cu", "4i", 0.2511, 0, 0.7495], ["Cu", "4i", 0.3896, 0, 0.6342], ["Cu", "4i", 0.476, 0, 0.8663], ["Ga", "2d", 0, 0.5, 0.5], ["Ga", "4i", 0.1221, 0, 0.2378], ["Ga", "4i", 0.177, 0, 0.5178], ["Ga", "4i", 0.3286, 0, 0.9806], ["Ga", "4i", 0.3679, 0, 0.248]], "relaxed_in": "r²SCAN", "before_relaxation": {"source": "a guess, made by putting other elements into another crystal's structure, and relaxing or resizing it with learned potentials", "space_group": "C2/m", "cell": {"a": 11.907, "b": 4.067, "c": 12.015, "beta": 110.22}, "sites": [["Cu", "2a", 0, 0, 0], ["Cu", "4i", 0.0254, 0, 0.6342], ["Cu", "4i", 0.1126, 0, 0.867], ["Cu", "4i", 0.2511, 0, 0.7496], ["Cu", "4i", 0.3916, 0, 0.6359], ["Cu", "4i", 0.4768, 0, 0.8677], ["Ga", "2d", 0, 0.5, 0.5], ["Ga", "4i", 0.123, 0, 0.2382], ["Ga", "4i", 0.1781, 0, 0.5193], ["Ga", "4i", 0.3279, 0, 0.98], ["Ga", "4i", 0.367, 0, 0.2471]]}}, "notes_on_the_results": {"notes": ["Another structure of this formula, one built by analogy with a form of Cu₁₁In₉, in space group P2/m, lies 1 meV per atom below the crystal, which counts as a tie, and has nearly the same volume.", "The relaxed crystal is itself among the listed phases, one built by analogy with a form of Cu₁₁In₉.", "No lower state came from starting with parallel spins."]}, "run_times": {"relaxation_and_ground_state": ["The learned potential PET-MAD, first guess at the structure, which DFT may not use (20 atoms): 16 s on 4 vCPUs (Intel Xeon).", "r²SCAN single point (20 atoms, 36 k-points, spin-polarised): 54 s on 4 vCPUs (Intel Xeon).", "r²SCAN single point, 4 runs (20 atoms): from 16 s (135 k-points, spin-polarised, light settings) to 36 s (400 k-points) on 16 vCPUs (Intel Xeon), summing to 93 s.", "r²SCAN relaxation, 2 runs (20 atoms, 4 steps): 32 s (144 k-points) and 44 s (400 k-points) on 16 vCPUs (Intel Xeon).", "r²SCAN single point with band energies (20 atoms, 180 k-points, bands at 253 k-points): 33 s on 16 vCPUs (Intel Xeon).", "Together these used 59 vCPU-minutes."]}}